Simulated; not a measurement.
{"formula": "Sr2ZnF6", "space_group": "Cmce", "property": "dielectric response", "method": {"name": "r²SCAN perturbation theory, at 0 K", "program": "dft", "known_error": "In our tests against measurements, in r²SCAN, electronic permittivities of main-group and closed-shell compounds were typically 4% too high (65 crystals)."}, "notes": ["The indices and the reflectance, at normal incidence, hold well below the gap and above the vibrations, and the polarisability is by Clausius and Mossotti's relation. A single permittivity is a mean over directions, and the single index and the reflectance follow from the mean electronic permittivity. The principal indices are listed lowest first, and the birefringence is their spread.", "Tensors have x along a and y in the plane of a and b, and a Born tensor is that of the atom at its site's listed position, with a row for each direction of the field. An element's sites are numbered in the structure's order.", "The listed frequencies are harmonic, at Γ and transverse, with each degenerate set given once, and a negative one is imaginary. Stability away from Γ wasn't calculated.", "The remaining notes are on the crystal's structure and ground state.", "The gap of a halide in r²SCAN is typically 25 to 35% too narrow, by our tests."], "values": {"static_permittivity": null, "electronic_permittivity": 2.31, "ionic_permittivity": null, "refractive_index": 1.52, "principal_refractive_indices": [1.509, 1.514, 1.532], "birefringence": 0.023, "reflectance_below_the_gap": 0.042, "electronic_polarisability_Å3_per_formula_unit": 9.11, "static_permittivity_tensor": null, "electronic_permittivity_tensor": [[2.28, 0, 0], [0, 2.29, 0], [0, 0, 2.35]], "born_charges_e": [{"site": "Sr", "mean": 2.46, "tensor": [[2.41, 0, 0], [0, 2.37, -0.06], [0, -0.04, 2.58]]}, {"site": "Zn", "mean": 2.2, "tensor": [[2.08, 0, 0], [0, 2.25, 0.11], [0, 0.12, 2.28]]}, {"site": "F1", "mean": -1.19, "tensor": [[-1.23, 0, -0.33], [0, -1.05, 0], [-0.27, 0, -1.29]]}, {"site": "F2", "mean": -1.22, "tensor": [[-1.18, 0, 0.09], [0, -1.24, 0], [0.1, 0, -1.24]]}, {"site": "F3", "mean": -1.15, "tensor": [[-1.03, 0, 0], [0, -1.21, 0.24], [0, 0.23, -1.2]]}], "infrared_active_frequencies_cm-1": [-29, 76, 100, 109, 114, 139, 150, 161, 167, 194, 221, 230, 245, 258, 272, 279, 338, 351, 375, 398, 493, 505], "permittivity_that_each_adds": null, "other_optical_frequencies_cm-1": [-65, 64, 73, 88, 102, 112, 117, 120, 144, 150, 163, 192, 192, 196, 224, 227, 229, 240, 262, 268, 268, 281, 286, 314, 322, 334, 386, 464, 500], "highest_polar_longitudinal_frequency_cm-1": 536}, "structure": {"cell": {"a": 5.466, "b": 15.97, "c": 5.764}, "sites": [["Sr", "8f", 0, 0.1586, 0.4989], ["Zn", "4a", 0, 0, 0], ["F", "8e", 0.25, 0.0414, 0.25], ["F", "8e", 0.25, 0.2428, 0.25], ["F", "8f", 0, 0.1147, 0.8986]], "relaxed_in": "r²SCAN", "starting_structure": "a calculated one from the Alexandria database"}, "ground_state": {"method": "r²SCAN", "program": "dft", "energy_above_hull_meV_per_atom": 31, "magnetic_order": "none"}, "notes_on_the_results": {"notes": ["The static permittivity is too unsure to count as a result. A vibration at Γ is imaginary, at 65i cm⁻¹, so in r²SCAN the crystal would distort, unless zero-point motion or heat holds it. The ions' response holds only at a minimum. Moving the atoms along the vibration at 65i cm⁻¹ would lower the space group to P2_1/c. From the electrons and the real vibrations alone, the static permittivity would be 8.31 along a, 8.99 along b and 8.24 along c, with a mean of 8.51. That leaves out a polar vibration that came out imaginary or at zero, so a real crystal's value may be far higher for a field along that vibration's dipole.", "The lowest optical vibration's kinetic energy is 89% F and 11% Sr, and the highest one's 75% F and 25% Zn.", "By site, the lowest vibration's kinetic energy is 53% F1, 35% F3 and 11% Sr.", "The structure's symmetry forbids piezoelectricity."]}, "run_times": {"this_property": ["r²SCAN DFPT Γ-point phonons, permittivity and Born charges with their ground state (18 atoms, 36 k-points, further k-points of its own for the field's response): 58 s on 16 vCPUs (Intel Xeon)."]}}